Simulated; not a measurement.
{"formula": "NaCd4P3", "space_group": "R-3m", "property": "elastic stiffness", "method": {"name": "r²SCAN, from the stresses under strains of about 1% with the atoms relaxed, at 0 K", "program": "dft", "known_error": "In our tests of r²SCAN on semiconductors and insulators without moments, the bulk modulus was typically 6% from the measured one (167 crystals), and the shear modulus 4%, mostly too high (57)."}, "notes": ["The constants are the independent ones, in Voigt's notation, with x along a and y in the plane of a and b.", "The first three moduli are a polycrystal's, as Hill's means of Reuss's and Voigt's bounds, and they give the sound speeds and the Debye temperature. The hydrostatic bulk modulus is a single crystal's, in the limit of zero pressure. The minimum conductivity is Cahill's estimate of what vibrations alone would carry in the same solid fully disordered, at high temperature, and isn't the crystal's.", "An elastically stable crystal can still have unstable vibrations."], "caution": "The crystal's structure or ground state is in some doubt; see the notes after the results.", "values": {"bulk_modulus_GPa": 46.3, "shear_modulus_GPa": 24.8, "young_modulus_GPa": 63.1, "poisson_ratio": 0.27, "elastically_stable": true, "elastic_constants_GPa": {"C11": 107, "C12": 45.3, "C13": 22.5, "C33": 54.9, "C44": 19.4, "C14": -2.3}, "density_g_per_cm3": 5.15, "hydrostatic_bulk_modulus_GPa": 42.7, "bulk_modulus_bounds_GPa": [42.7, 49.9], "shear_modulus_bounds_GPa": [23.7, 25.8], "universal_anisotropy_index": 0.61, "bulk_over_shear_modulus": 1.87, "young_moduli_along_x_y_z_GPa": [83.8, 83.8, 48.2], "linear_compressibilities_along_x_y_z_per_TPa": [4.41, 4.41, 14.6], "longitudinal_sound_speed_km_per_s": 3.93, "transverse_sound_speed_km_per_s": 2.19, "mean_sound_speed_km_per_s": 2.44, "debye_temperature_K": 256, "minimum_lattice_thermal_conductivity_W_per_m_K": 0.58}, "structure": {"cell": {"a": 4.346, "c": 33.447}, "sites": [["Na", "3a", 0, 0, 0], ["Cd", "6c", 0, 0, 0.2005], ["Cd", "6c", 0, 0, 0.4018], ["P", "3b", 0, 0, 0.5], ["P", "6c", 0, 0, 0.278]], "relaxed_in": "r²SCAN", "starting_structure": "a calculated one from the Open Quantum Materials Database"}, "ground_state": {"method": "r²SCAN", "program": "dft", "energy_above_hull_meV_per_atom": 0, "magnetic_order": "none"}, "notes_on_the_results": {"notes": ["The remaining notes are on the crystal's structure and ground state.", "In r²SCAN, a gap as narrow as this crystal's is often half the real one, or less."]}, "run_times": {"this_property": ["r²SCAN relaxation in a fixed cell for the elastic constants, 4 runs (8 atoms, 16×16×16 k-mesh): from 3.9 min (4 steps) to 5.0 min (5 steps) on 16 vCPUs (AMD EPYC), summing to 18 min."]}}